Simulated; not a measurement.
{"formula": "ZrGeO4", "space_group": "I4_1/a", "property": "point defect", "of": {"defect": "Nb on Zr's site"}, "method": {"name": "r²SCAN supercell at one k-point, searched from several starting structures in PBEsol, relaxed in VASP, given its energies by single points in our DFT code, corrected for its size, and set against HSE06's band edges", "program": "VASP 6.6.1 for the supercells' structures, with our DFT code for their energies, our DFT code for the band edges and the permittivity, our DFT code for the search for higher spins, and pydefect 0.10.1 for the correction", "known_error": "Twenty donors' levels were 0.15 eV from measured ones on average, but the seven deeper than 0.1 eV were 0.4 off and the worst 1.4; formation energies were 0.5 eV off for Schottky and Frenkel pairs, nearly all in halides, and a like calculation of neutral oxygen vacancies was 0.8 eV off. All those tests but the oxygen vacancies' had VASP's energies for the supercells, and not our DFT code's. For those energies the cells weren't relaxed again in our DFT code, which would usually change the energies only slightly. A capture's relaxation and emission peak are more sensitive to that."}, "notes": ["Charges from +1 to −1 were calculated, in a supercell of 96 atoms whose images lie 9.7 Å apart. There, at one mean-value k-point, away from Γ, VASP relaxed nine defect structures with PBEsol, and then, with r²SCAN, the best at each charge that the defect held. A relaxation stops, often at its first step in the second functional, once it is predicted to gain under 4 meV more in the first or 8 meV in the second, and that gain is counted. One that runs out of steps may have up to 50 meV left. The size correction (after Kumagai and Oba) uses a static permittivity of 14.5 to 18.4 by axis.", "Where Nb has a partly filled d or f shell, its levels are less sure, since r²SCAN misplaces such a shell.", "The remaining notes are on the crystal's structure and ground state.", "The gap in r²SCAN is typically 20 to 30% too narrow, by our tests."], "structure": {"origin_choice": 2, "cell": {"a": 4.872, "c": 10.595}, "sites": [["Zr", "4a", 0, 0.25, 0.125], ["Ge", "4b", 0, 0.25, 0.625], ["O", "16f", 0.172, 0.0166, 0.2935]], "relaxed_in": "r²SCAN", "starting_structure": "a measured one from the Crystallography Open Database"}, "values": {"host_band_gap_eV": 5.78, "stable_charges": [1, 0, -1], "transition_levels": [{"charges": "+1/0", "above_valence_band_eV": 3.69, "below_conduction_band_eV": 2.09}, {"charges": "0/-1", "above_valence_band_eV": 5.13, "below_conduction_band_eV": 0.65}], "formation_energy_with_fermi_level_at_valence_band_top_eV": {"+1": -2.83, "0": 0.86, "-1": 5.99}, "formation_energy_with_fermi_level_in_mid_gap_eV": 0.06, "growth_for_these_energies": {"favours_the_defect": "most", "chemical_potentials_from_elements_at_0_K_eV": {"Nb": -3.29, "Zr": -5.9}, "in_equilibrium_with": ["elemental Ge", "solid GeO₂ from the Materials Project", "solid Nb₂O₅ from the Materials Project"]}, "unpaired_electrons": {"+1": 0, "0": 1, "-1": 2}, "capture_of_a_carrier": {"charge_before": 0, "captures": "hole", "zero_phonon_line_eV": 3.69, "relaxation_energy_eV": 0.84, "mean_phonon_energy_meV": 73, "huang_rhys_factor": 11.4, "classical_barrier_to_nonradiative_capture_eV": 2.43, "emission_peak_if_radiative_eV": 2.85, "emission_width_at_300_K_eV": 0.62}}, "ground_state": {"method": "r²SCAN", "program": "our DFT code", "energy_above_hull_meV_per_atom": 0, "magnetic_order": "none"}, "notes_on_the_results": {"notes": ["Aligned by the mean electrostatic potential, HSE06's valence-band top lies 0.79 eV below r²SCAN's, and its conduction-band bottom 0.38 eV above r²SCAN's, whose gap is 4.60 eV with the supercell's settings. Unless it is said below, a deep level stays put while those edges move, so its depth changes by that edge's shift.", "The formation energies and levels are from single points in our DFT code with r²SCAN, at the same k-point, on the structures that VASP relaxed: the perfect cell's and the defect's at charges of +1, 0 and −1. The elements' energies are our DFT code's too, as the chemical potentials are. The structures, the spins, the orbitals that decide which states count and the relaxation that follows a capture are VASP's. So are r²SCAN's own gap and band edges above, and the energy by which the perfect crystal traps a carrier, which therefore compares only roughly with the energies here.", "At a charge of +1, it has 8 O at 2.05 to 2.22 Å, where Zr had 8 O at 2.14 to 2.28 Å. At a charge of 0, with one unpaired electron and 90% of the atoms' spin on one Nb, it has 8 O at 2.15 to 2.23 Å, where Zr had 8 O at 2.14 to 2.28 Å. At a charge of −1, with two unpaired electrons and 91% of the atoms' spin on one Nb, it has 8 O at 2.20 to 2.32 Å, where Zr had 8 O at 2.14 to 2.28 Å.", "Where a closed shell's last filled and first empty orbitals lay close in energy and were at least partly localised, our DFT code relaxed it in r²SCAN both without spin and as a triplet. For the charge of −1, where they lay 0.27 eV apart, the triplet was then relaxed in VASP too, and there it lies 0.47 eV lower than the closed shell, and so takes its place. No state with opposed spins and no net moment was sought.", "At a charge of 0 the defect can capture a hole from the valence-band top, which frees 3.69 eV. The atoms then move, by 1.4 amu^½ Å in mass-weighted distance, and give 0.84 eV to phonons, so the emission peaks at 2.85 eV. Of that relaxation, 0.31 eV is the correction for the cell's size, mostly for the ions' polarisation beyond it. The motion and its forces are only those within the cell. By the forces that set off that motion, the phonons' mean energy is 73 meV, and so the Huang–Rhys factor is 11. That makes the band 0.58 eV wide at half its height in the cold, and 0.62 eV at 300 K. The two states' parabolas cross 2.4 eV up, which is the classical barrier to capture without light. Any error in HSE06's gap passes into these energies. Stiff modes rule the phonons' mean energy, so the Huang–Rhys factor is a lower bound. The hole is taken from its band's edge, though by this method it first traps itself in this crystal, by 0.47 eV, which would lower the zero-phonon line by as much. In our tests in GaN, this method's emission peaks were 0.15 to 0.9 eV too low.", "O₂ is taken as no richer than at 1000 K and 1 bar, and all else is at 0 K. With the Fermi level less than 2.83 eV above the valence-band top its energy is below zero, so it would form until it had pushed the Fermi level back.", "Each charge's spin was chosen in PBEsol, unless a triplet was run as above, and at a k-point that splits degenerate levels, so a higher one may be the true one. Only the nearest neighbours are listed, so longer bonds may be left out. HSE06 often makes so wide a gap too narrow, by a few tenths of an eV or, in the widest, by over 2 eV, so levels may lie further from one edge or both than is given, and one just inside the true gap may be missed. The edges' error also passes into the formation energies of charged states, and of those with a shallow or localised carrier."]}, "run_times": {"this_property": ["Our DFT code, r²SCAN single point, 5 runs: from 4 s (12 atoms, 75 k-points) to 2.7 min (96 atoms, 1 k-point, spin-polarised) on 4 vCPUs (Intel Xeon), summing to 6.5 min.", "Our DFT code, HSE06 single point with band energies (12 atoms, 4×4×4 k-mesh, bands at 4 k-points): 38 s on 16 vCPUs (AMD EPYC).", "Our DFT code, r²SCAN single point with band energies (12 atoms, 147 k-points, bands at 4 k-points): 8 s on 4 vCPUs (AMD EPYC).", "Our DFT code, r²SCAN DFPT Γ-point phonons, permittivity and Born charges with their ground state (12 atoms, 75 k-points, further k-points of its own for the field's response): 14 s on 16 vCPUs (AMD EPYC).", "pydefect, finite-size charge corrections, 13 runs: 2 to 3 s each on 4 vCPUs (AMD EPYC), summing to 28 s.", "Our DFT code, r²SCAN relaxation of a supercell's atoms, to compare its spins, 2 runs (96 atoms, 1 k-point): 3.7 min (3 steps) and 11 min (spin-polarised, 4 steps) on 4 vCPUs (Intel Xeon).", "Its runs, timed or not, include those on the perfect crystal, and any on an element, but not those behind its hull of competing phases."]}}